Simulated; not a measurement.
{"material": "amorphous SiO₂/largely crystalline HfO₂ with an oxide layer of 75% V and 25% Ti", "family": "dipole layers between amorphous silica and largely crystalline hafnia", "design": {"dopant": "V", "codopant": "Ti", "share": 25}, "added_cations_1e14_per_cm2": {"Ti": 1.81, "V": 5.44}, "method": "Learned potentials made this structure. NEP89 quenched the two films, and PET-MAD relaxed them, and then, with every mass set to 25 u, melted the middle of the stack at 5000 K, held it at 3200 K for 4.5 ps, cooled it to 1400 K in 9 ps and then to 100 K, and relaxed it. r²SCAN at 500 eV (PAW, Γ point, dipole correction) then relaxed it for up to 12 steps, towards 0.12 eV/Å. Atoms tagged 0 stayed where the potentials put them, and those tagged 2 moved as one body. The undoped stacks' and crystalline oxides' values were calculated beforehand in the DFT code, with the same PAW files. A threshold shift is the vacuum step of a blank, which is the same stack with a layer of HfO₂, less this stack's.", "check_against_measurements": "This method missed its check: for six elements, differences between mean shifts were 0.32 V off, where 0.25 was allowed and predicting no change gives 0.44. That supports a large change's direction, and not its size. The other quantities are unchecked. Measured with Ti alone, in other stacks: about +0.25 V for 1 nm of its oxide (Maeng et al., Applied Physics Letters 96, 082905, 2010). No measured shift was compared for V.", "limits": "There is no silicon channel, gate metal or fixed charge, and the layer was put at the interface by hand. The potentials have no explicit long-range electrostatics. PET-MAD's energies favour large dipoles more than r²SCAN's do, so it probably exaggerates differences between layers. The slab's free faces can set its gap. The melt's height is fixed by an assumed volume for each oxide, which the added thickness mostly repeats.", "note": "This is one small glass. Its step scatters from glass to glass by 0.6 to 1.2 V, depending on the layer, so only the mean of many is a prediction. A state's shares are as the DFT code divides it among the atoms, and another division would give other shares.", "zero_of_the_shifts": "The blank only adds HfO₂ to HfO₂, which should shift nothing, yet its vacuum step lies 0.26 ± 0.05 V from that of the stack with no layer, for an unknown cause. So the zero of these shifts is unsure by about that much, and those from the blank were mostly more negative than the measured ones. This layer's mean shift is negative from the blank and positive from the stack with no layer, so the calculation doesn't show which way it moves a threshold.", "threshold_shift_of_all_cells_V": {"mean": -0.222, "standard_error": 0.061, "cells": 125, "mean_from_the_stack_with_no_layer": 0.061}, "r2SCAN": {"vacuum_step_hafnia_less_silica_eV": -1.373, "slab_gap_eV": 2.4, "highest_filled_state_shares": {"O": 0.94, "Si": 0.01, "Hf": 0.02, "V": 0.01, "Ti": 0.01}, "lowest_empty_state_shares": {"O": 0.26, "Si": 0.0, "Hf": 0.03, "V": 0.71, "Ti": 0.0}, "threshold_shift_V": 0.457, "largest_force_left_eV_per_angstrom": 0.087, "dopants": {"Ti": {"effective_coordination_number": 4.16, "oxygen_bond_angstrom": 1.856, "share_of_its_oxygens_on_Si": 0.25, "share_of_its_oxygens_on_Hf": 0.75}, "V": {"effective_coordination_number": 3.58, "oxygen_bond_angstrom": 1.717, "share_of_its_oxygens_on_Si": 0.25, "share_of_its_oxygens_on_Hf": 0.54}}, "Si_O_Si_bridges": 43, "oxygens_on_one_Si": 10, "O_O_bonds": 0}, "structure_from_the_learned_potentials": {"cell_angstrom": [10.5, 10.5, 30.0], "elements": "O O O O O O O O O O Si O O Si O Si O Si Si Si O O Si O Si Si O O O O O O O O O Si Si Si Si O O O O Si Si Si Si O O O O O O Si O Si Si Si O Si Si O O O Si O O O O O O O O O Hf O O Hf O O O O Hf Hf O Hf Hf O O O O O O O Hf Hf Hf O O O Hf O O O O Hf O O O O O Hf Hf O O O O Hf O O O Hf Hf O O Hf Hf O O O Hf O Hf O O Hf Hf O Hf O Hf O O O V O V O O O V O V V O O O O O V O O O O O O Ti O O O Ti", "tags": "111111010110011001101100110001111110100000001100101011010100010101000000212212122222111121121111122112211112221212222211212122112222211111212211111111111111111111111111111", "positions_angstrom": [[5.302, 5.538, 16.169], [4.384, 4.476, 12.665], [9.448, 9.811, 10.884], [1.264, 0.662, 10.237], [9.841, 5.246, 11.25], [4.998, 4.819, 18.939], [4.453, 9.65, 6.892], [0.346, 7.642, 15.941], [8.537, 1.467, 6.444], [8.458, 7.286, 10.278], [3.22, 4.728, 11.49], [7.376, 3.233, 5.131], [0.946, 4.693, 7.133], [2.613, 0.204, 14.137], [5.484, 0.143, 10.685], [6.876, 3.673, 9.054], [5.668, 2.308, 6.656], [4.917, 0.269, 12.216], [1.587, 2.288, 10.511], [7.638, 4.477, 6.172], [7.533, 4.71, 10.106], [6.966, 2.116, 9.573], [7.037, 1.801, 5.916], [3.736, 7.984, 8.951], [0.73, 2.595, 13.353], [10.436, 10.316, 9.685], [4.227, 7.091, 6.545], [0.634, 2.072, 6.724], [2.06, 8.692, 7.026], [9.73, 2.845, 13.858], [2.922, 3.162, 11.034], [3.943, 5.695, 10.381], [7.204, 3.72, 13.49], [0.577, 2.627, 11.732], [10.479, 7.649, 11.943], [10.15, 5.696, 7.156], [9.076, 8.296, 11.397], [1.544, 3.213, 7.462], [5.978, 0.838, 9.303], [6.539, 0.26, 5.539], [0.088, 8.867, 8.858], [5.784, 6.479, 8.521], [7.687, 3.846, 7.67], [4.573, 2.698, 7.782], [6.21, 8.126, 12.427], [4.771, 6.957, 9.744], [0.469, 8.68, 7.276], [9.09, 5.178, 6.031], [5.584, 7.695, 10.956], [5.279, 3.87, 8.696], [5.692, 9.582, 12.961], [10.352, 9.984, 6.5], [1.912, 9.5, 14.94], [8.361, 3.229, 14.584], [9.738, 0.863, 8.631], [0.334, 6.07, 12.268], [5.798, 6.813, 6.914], [8.822, 5.725, 10.085], [4.536, 1.378, 8.738], [9.944, 0.983, 7.03], [3.575, 8.362, 7.362], [7.827, 8.333, 12.428], [6.461, 5.6, 6.085], [1.362, 1.204, 13.848], [6.073, 9.755, 6.755], [3.349, 0.079, 12.636], [9.519, 5.755, 8.65], [6.605, 8.215, 6.603], [3.15, 3.108, 7.121], [6.627, 10.364, 8.171], [1.504, 2.949, 9.05], [10.481, 7.232, 6.759], [4.582, 1.356, 23.052], [0.928, 0.639, 19.318], [1.08, 8.077, 24.442], [1.077, 9.33, 22.858], [0.641, 4.946, 16.187], [6.328, 5.492, 23.341], [5.354, 1.791, 12.66], [1.082, 6.605, 23.054], [6.328, 4.117, 24.811], [8.076, 9.332, 22.859], [9.829, 5.494, 23.341], [4.581, 2.825, 24.443], [2.531, 8.181, 20.635], [1.147, 4.305, 20.649], [9.526, 1.354, 19.631], [6.316, 7.065, 18.036], [8.079, 6.608, 23.051], [5.1, 3.134, 15.005], [4.909, 2.039, 20.283], [1.082, 4.079, 22.862], [9.193, 6.226, 17.357], [6.366, 10.216, 21.147], [0.977, 9.382, 20.536], [3.076, 1.166, 19.252], [0.922, 9.385, 16.731], [2.831, 1.677, 24.869], [2.829, 4.118, 24.82], [5.015, 7.196, 20.293], [8.218, 4.038, 20.797], [9.824, 1.679, 24.869], [2.831, 6.929, 24.869], [6.31, 4.892, 21.192], [8.14, 10.002, 19.437], [4.605, 7.011, 15.203], [7.989, 5.405, 19.266], [6.329, 9.369, 24.817], [8.08, 1.36, 23.043], [4.579, 6.607, 23.05], [2.838, 0.159, 21.098], [9.827, 0.243, 23.342], [4.446, 3.932, 20.722], [6.328, 6.926, 24.868], [9.829, 6.928, 24.867], [4.585, 9.332, 22.856], [4.576, 4.08, 22.86], [2.829, 0.243, 23.341], [8.429, 7.249, 15.016], [9.802, 5.408, 21.185], [1.078, 1.355, 23.058], [4.291, 9.004, 20.795], [4.581, 8.076, 24.441], [9.754, 0.115, 21.256], [2.83, 9.37, 24.81], [8.079, 2.827, 24.438], [4.937, 3.799, 17.07], [7.621, 2.201, 20.289], [8.079, 4.085, 22.856], [6.334, 1.676, 24.866], [8.078, 8.077, 24.442], [9.828, 4.12, 24.813], [6.332, 0.24, 23.341], [4.617, 10.1, 19.145], [2.566, 3.043, 19.85], [9.923, 6.735, 19.246], [6.326, 0.863, 19.258], [2.618, 10.476, 17.511], [1.079, 2.828, 24.446], [9.7, 10.289, 16.478], [2.83, 5.49, 23.346], [9.824, 9.37, 24.814], [9.519, 3.507, 18.22], [4.432, 8.673, 16.247], [2.029, 4.704, 15.413], [5.648, 7.102, 13.532], [8.139, 9.075, 20.892], [3.852, 0.676, 15.125], [1.87, 5.562, 11.924], [4.618, 1.812, 17.795], [5.494, 3.329, 13.439], [8.171, 1.41, 18.038], [9.737, 6.46, 15.428], [8.455, 4.513, 17.492], [9.781, 8.164, 20.83], [7.817, 1.875, 15.284], [10.441, 5.846, 13.811], [2.979, 3.915, 16.599], [7.392, 7.686, 20.447], [6.144, 6.288, 19.391], [0.941, 5.594, 19.198], [6.334, 10.466, 17.087], [0.482, 8.458, 18.63], [2.813, 6.202, 14.958], [6.957, 3.705, 17.514], [2.892, 5.148, 21.288], [4.377, 10.414, 16.707], [1.767, 3.687, 13.968], [10.085, 2.917, 20.719], [8.622, 4.465, 15.622], [8.016, 0.545, 16.521]]}, "structure_after_r2SCAN": {"cell_angstrom": [10.5, 10.5, 30.0], "elements": "O O O O O O O O O O Si O O Si O Si O Si Si Si O O Si O Si Si O O O O O O O O O Si Si Si Si O O O O Si Si Si Si O O O O O O Si O Si Si Si O Si Si O O O Si O O O O O O O O O Hf O O Hf O O O O Hf Hf O Hf Hf O O O O O O O Hf Hf Hf O O O Hf O O O O Hf O O O O O Hf Hf O O O O Hf O O O Hf Hf O O Hf Hf O O O Hf O Hf O O Hf Hf O Hf O Hf O O O V O V O O O V O V V O O O O O V O O O O O O Ti O O O Ti", "tags": "111111010110011001101100110001111110100000001100101011010100010101000000212212122222111121121111122112211112221212222211212122112222211111212211111111111111111111111111111", "positions_angstrom": [[5.324, 5.345, 15.953], [4.383, 4.456, 12.61], [9.49, 9.806, 10.893], [1.311, 0.625, 10.181], [9.829, 5.209, 11.204], [4.923, 4.691, 18.694], [4.453, 9.65, 6.892], [0.316, 7.501, 15.79], [8.537, 1.467, 6.444], [8.456, 7.287, 10.278], [3.225, 4.695, 11.427], [7.376, 3.233, 5.131], [0.946, 4.693, 7.133], [2.567, 0.062, 13.961], [5.504, 0.047, 10.628], [6.876, 3.673, 9.054], [5.668, 2.308, 6.656], [4.878, 0.17, 12.126], [1.621, 2.246, 10.471], [7.638, 4.477, 6.172], [7.51, 4.725, 10.099], [6.96, 2.117, 9.585], [7.037, 1.801, 5.916], [3.736, 7.984, 8.951], [0.719, 2.495, 13.25], [10.451, 10.311, 9.675], [4.227, 7.091, 6.545], [0.634, 2.072, 6.724], [2.06, 8.692, 7.026], [9.722, 2.719, 13.754], [2.949, 3.118, 10.999], [3.944, 5.676, 10.338], [7.188, 3.604, 13.288], [0.566, 2.588, 11.64], [10.479, 7.604, 11.933], [10.15, 5.696, 7.156], [9.094, 8.292, 11.389], [1.544, 3.213, 7.462], [5.978, 0.838, 9.303], [6.539, 0.26, 5.539], [0.088, 8.867, 8.858], [5.784, 6.479, 8.521], [7.687, 3.846, 7.67], [4.573, 2.698, 7.782], [6.223, 8.098, 12.391], [4.766, 6.95, 9.729], [0.469, 8.68, 7.276], [9.09, 5.178, 6.031], [5.586, 7.682, 10.93], [5.279, 3.87, 8.696], [5.654, 9.532, 12.941], [10.352, 9.984, 6.5], [1.851, 9.359, 14.744], [8.318, 3.102, 14.397], [9.738, 0.863, 8.631], [0.341, 6.016, 12.199], [5.798, 6.813, 6.914], [8.804, 5.726, 10.07], [4.536, 1.378, 8.738], [9.944, 0.983, 7.03], [3.575, 8.362, 7.362], [7.829, 8.375, 12.398], [6.461, 5.6, 6.085], [1.334, 1.085, 13.698], [6.073, 9.755, 6.755], [3.298, -0.058, 12.46], [9.519, 5.755, 8.65], [6.605, 8.215, 6.603], [3.15, 3.108, 7.121], [6.627, 10.364, 8.171], [1.504, 2.949, 9.05], [10.481, 7.232, 6.759], [4.458, 1.204, 22.783], [0.819, 0.507, 19.062], [0.956, 7.925, 24.172], [0.953, 9.179, 22.589], [0.586, 4.811, 16.071], [6.204, 5.341, 23.072], [5.262, 1.724, 12.51], [0.958, 6.454, 22.785], [6.204, 3.966, 24.542], [7.952, 9.181, 22.59], [9.705, 5.342, 23.072], [4.457, 2.674, 24.174], [2.422, 8.052, 20.386], [1.038, 4.172, 20.376], [9.43, 1.223, 19.372], [6.218, 6.955, 17.779], [7.955, 6.457, 22.782], [5.09, 2.966, 14.845], [4.791, 1.914, 20.039], [0.958, 3.928, 22.592], [9.098, 6.104, 17.162], [6.267, 10.068, 20.882], [0.872, 9.253, 20.29], [2.977, 1.045, 19.008], [0.848, 9.264, 16.532], [2.707, 1.526, 24.6], [2.705, 3.967, 24.551], [4.892, 7.063, 20.026], [8.1, 3.894, 20.542], [9.7, 1.528, 24.6], [2.707, 6.778, 24.6], [6.194, 4.766, 20.939], [8.025, 9.853, 19.158], [4.592, 6.854, 15.078], [7.861, 5.259, 19.018], [6.205, 9.218, 24.548], [7.956, 1.209, 22.774], [4.455, 6.456, 22.781], [2.727, 0.026, 20.834], [9.703, 0.091, 23.073], [4.329, 3.807, 20.463], [6.204, 6.775, 24.599], [9.705, 6.777, 24.598], [4.461, 9.18, 22.587], [4.452, 3.929, 22.591], [2.705, 0.092, 23.072], [8.42, 7.12, 14.804], [9.682, 5.275, 20.913], [0.954, 1.204, 22.789], [4.186, 8.863, 20.526], [4.457, 7.925, 24.172], [9.619, -0.02, 20.986], [2.706, 9.218, 24.541], [7.955, 2.675, 24.168], [4.878, 3.653, 16.878], [7.513, 2.069, 20.016], [7.955, 3.933, 22.586], [6.21, 1.524, 24.597], [7.954, 7.926, 24.173], [9.704, 3.969, 24.544], [6.208, 0.089, 23.072], [4.522, 9.961, 18.878], [2.453, 2.92, 19.578], [9.824, 6.61, 19.032], [6.226, 0.743, 18.986], [2.537, 10.379, 17.284], [0.955, 2.677, 24.177], [9.633, 10.155, 16.234], [2.706, 5.339, 23.077], [9.7, 9.219, 24.545], [9.459, 3.377, 17.992], [4.34, 8.501, 16.123], [1.982, 4.592, 15.3], [5.695, 7.029, 13.464], [8.014, 8.945, 20.622], [3.811, 0.531, 14.929], [1.871, 5.52, 11.842], [4.594, 1.652, 17.573], [5.469, 3.238, 13.293], [8.099, 1.274, 17.775], [9.698, 6.322, 15.282], [8.373, 4.371, 17.284], [9.662, 8.039, 20.599], [7.74, 1.751, 15.067], [10.48, 5.697, 13.726], [2.92, 3.749, 16.461], [7.272, 7.539, 20.189], [6.058, 6.182, 19.144], [0.851, 5.493, 18.952], [6.273, 10.307, 16.851], [0.384, 8.335, 18.415], [2.788, 6.076, 14.845], [6.91, 3.518, 17.313], [2.771, 5.012, 21.022], [4.319, 10.25, 16.516], [1.773, 3.563, 13.864], [9.968, 2.787, 20.462], [8.558, 4.346, 15.43], [7.942, 0.391, 16.273]]}, "run_times": ["melt and quench of 2 cells with the learned potential PET-MAD, 64 runs (171 atoms): 2,806 to 5,474 s each on 4 vCPUs (AMD EPYC, Intel Xeon).", "r²SCAN relaxation, 127 runs (171 atoms): 115 to 875 s each on 16 vCPUs (AMD EPYC, Intel Xeon).", "HSE06 single point, 4 runs (171 atoms): 516 to 1,240 s each on 16 vCPUs (AMD EPYC, Intel Xeon)."]}